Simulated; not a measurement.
{"formula": "C6H16N2O10Te2V2", "space_group": "P-1", "property": "band gap", "method": {"name": "HSE06, without phonons or spin–orbit coupling, but for the values that name the coupling", "program": "dft"}, "notes": ["The change that spin–orbit coupling makes to the gap is from HSE06 made self-consistent with it.", "Coordinates of k are in the reciprocal axes of the conventional cell."], "values": {"band_gap_eV": 4.24, "gap_type": "direct", "valence_top_at": "zone-boundary point k = (0.5, 0, 0)", "conduction_bottom_at": "zone-boundary point k = (0.5, 0, 0)", "least_direct_gap_eV": 4.24, "band_gap_with_spin_orbit_eV": 4.22, "least_direct_gap_with_spin_orbit_eV": 4.22}, "structure": {"cell": {"a": 6.69, "b": 6.973, "c": 8.59, "alpha": 70.92, "beta": 80.55, "gamma": 86.06}, "sites": [["N", "2i", 0.2131, 0.037, 0.4727], ["H", "2i", 0.0387, 0.2821, 0.3457], ["H", "2i", 0.1087, 0.9535, 0.2893], ["H", "2i", 0.1233, 0.3076, 0.5238], ["H", "2i", 0.2481, 0.6037, 0.3697], ["H", "2i", 0.2626, 0.9691, 0.5875], ["H", "2i", 0.3252, 0.6332, 0.5489], ["H", "2i", 0.3443, 0.0983, 0.3878], ["H", "2i", 0.4393, 0.7787, 0.3453], ["V", "2i", 0.1576, 0.2812, 0.935], ["C", "2i", 0.0616, 0.2033, 0.4742], ["C", "2i", 0.1368, 0.8769, 0.417], ["C", "2i", 0.2982, 0.7122, 0.4215], ["O", "2i", 0.0567, 0.7932, 0.9031], ["O", "2i", 0.067, 0.3748, 0.7625], ["O", "2i", 0.3083, 0.0722, 0.9384], ["O", "2i", 0.3054, 0.454, 0.9726], ["O", "2i", 0.4434, 0.8303, 0.7306], ["Te", "2i", 0.3345, 0.7586, 0.9498]], "relaxed_in": "r²SCAN+rVV10", "starting_structure": "a measured one from the Crystallography Open Database"}, "ground_state": {"method": "r²SCAN+rVV10", "program": "dft", "energy_above_hull_meV_per_atom": 161, "band_gap_eV": 3.28, "band_gap_with_spin_orbit_eV": 3.27, "magnetic_order": "none"}, "notes_on_the_results": {"notes": ["The conduction bands are as low at the zone-boundary point k = (0.5, 0, 0.5), to within 0.01 eV."], "on_the_method": {"known_error": "In our tests on 35 oxides of early transition metals to which it gave over 4 eV, HSE06's gap was always wider than the measured one, mostly an edge of absorption, by 1.0 eV on average."}}, "run_times": {"this_property": ["HSE06 single point with band energies, 2 runs (38 atoms, 18 k-points): 24 s (bands at 3 k-points) and 39 s (bands at 6 k-points) on 16 vCPUs (AMD EPYC).", "HSE06+SOC single point with band energies (38 atoms, 18 k-points, bands at 3 k-points): 3.5 min on 32 vCPUs (AMD EPYC).", "Together these used 2.2 vCPU-hours."]}}